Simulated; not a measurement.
{"property": "formation energy and charge levels of a defect in a 2D semiconductor or insulator", "host": "monolayer MoS₂ (2H)", "formula": "MoS2", "defect": "B on a site of Mo", "symbol": "B_Mo", "series": ["Atoms on a site of Mo, in monolayer MoS₂, with what is put in changing", "Monolayers with B on the site of a cation, with the host changing"], "method": "Plane-wave PAW DFT in our DFT code, on a free-standing monolayer that repeats only in its plane, with no symmetry and no vibrations. r²SCAN+rVV10 made 95 rough relaxations in a cell of 48 sites at one k-point, from different sites, remade bonds, random moves and net spins, and from the lowest neutral shapes among 120 relaxations in a learned potential. The search had no starts from the learned potential PET-MAD. In 3,051 other cases its starts gave a neutral form over 0.1 eV (4% of a typical gap) below the other first starts' in 1.0%, and such a form of another defect in 2.4%. That test covered only neutral states. r²SCAN+rVV10 relaxed the lowest few at each charge in the main cell of 108 sites at Γ, and HSE06, which has no dispersion here, relaxed the lowest few of those, and each charge's shape at the next. r²SCAN+rVV10 also tried HSE06's lowest. rev-vdW-DF2 relaxed only r²SCAN+rVV10's lowest, or failing that HSE06's. Each of these three functionals has its own lattice, which is held. Forces were brought under 0.025 eV/Å. The charges from −2 to +2 were tried. The screened hybrid is a single point on HSE06's structure. It is r²SCAN with a share of exact exchange that follows the sheet's calculated screening, from 6% at short range to 100% at long range. Spin–orbit coupling is only in the values that name it, which are single points with any moment along the normal. Each listed charge's lowest state in the main cell was tested by our DFT code's search for lower electronic states. A charged cell is corrected to a lone defect by our own form of the dielectric-slab correction (after Komsa and others, Phys. Rev. X 4, 031044), with r²SCAN+rVV10's static polarisabilities and the far atoms' potentials. The large cell has 243 sites.", "lab_check_and_known_error": "This kind missed its lab check for levels, sites and ionisation energies, and passed it for the type of doping. The levels were measured by tunnelling in Mo and W dichalcogenides on substrates, while these sheets are free, and are themselves uncertain by 0.1 to 0.35 eV. With spin–orbit shifts added, HSE06's one-electron levels missed 21 measured depths by 0.30 eV on average (14% of the gap, against a mark of 10%), mostly by being shallower, and ordered 87% of clearly different pairs rightly. Its charge transition levels missed 12 by 0.29 eV (15%), the screened hybrid's by 0.27 (14%), and both ordered only 55% rightly. HSE06 had the measured type of doping in 24 of 26 cases, and the site, shape or spin in 10 of 14, some of them measured on thicker crystals, and two hosts' ionisation energies missed by 3% on average. Before doubtful measurements were set aside those were 25 of 29, 10 of 15 and, for three hosts, 6%. No formation energy was checked against a measurement. In r²SCAN+rVV10, and mostly in Mo and W dichalcogenides, a cell about twice as large moved formation energies and levels by 0.02 eV on average (under 1% of the mean energy or gap), though a shallow carrier's can move by 0.2. In that functional VASP repeated 49 formation energies to 0.02 eV on average (0.7% of their mean size), and 99 levels to under 0.01 eV (0.3% of the gap). In 59 cases from across this kind, a search with three times the starts found an HSE06 state that was over 0.1 eV lower (4% of a typical gap) at 10 of 195 charges, by up to 0.85 eV, though at none in a Mo or W dichalcogenide.", "definitions": "A defect counts as named while its guests stay near their sites and no other atom leaves its own by most of a bond. Other defects of the same atoms, such as swaps, weren't searched in full. Charge transition levels are thermodynamic, between the lowest shapes and spins found at each charge, and include the weakly screened energy of charging a sheet in vacuum. Of the band gaps, only the screened hybrid's and G₀W₀'s have that energy too, so a level just beyond another method's edge (a negative depth) can be inside a free sheet's gap. The screened hybrid's depths can be a few tenths of an eV too large, as its gap is mostly wider than G₀W₀'s and lacks spin–orbit coupling. A substrate or a dielectric would narrow the gap, and make donors and acceptors shallower. A carrier spreads over the cell if its mean weight on the outer half of the atoms is over 60% of that on all. A charge that is only such a carrier isn't counted, and a method that doesn't hold a charge has no value for its levels. A defect that is positive at mid-gap acts as a donor, and one that is negative as an acceptor, while a neutral one may still be a deep trap. There two charges are given where a level lies within 0.1 eV, and a neutral defect's spread carrier counts as given up. The screening length is 2π times the in-plane polarisability. One-electron levels are Kohn–Sham eigenvalues above that method's valence band, aligned by the far atoms with no charge correction. They're among the ten bands on either side of the last filled one, less those that spread over the cell. Without spin or spin–orbit coupling each holds two electrons. HSE06's solid reservoirs have r²SCAN+rVV10's cells, which are scaled to its own minimum unless they hold layers, chains or molecules. In a limit that is rich in one of the host's elements, the monolayer sets the other's, and no further compound is considered. A method in which the monolayer is unstable against its elements has no such limits. Heights count from the bent sheet, and nearest atoms are in Å from the defect's middle, with z along the normal. Moments are Hirshfeld's. A small v is a vacancy.", "notes": ["B_Mo(+1) has another spin within 0.05 eV in HSE06, so its spin is undecided.", "B_Mo(+1) has opposed moments in HSE06, which favours them, so it may be a broken-symmetry stand-in for the true spin state. Its largest moment is 0.5 μB there, and 0.4 in r²SCAN+rVV10.", "In r²SCAN+rVV10 the level to the charge +2 lies well inside the valence band, and isn't listed."], "host_values": {"lattice_constants_Å": {"HSE06": [3.15], "r²SCAN+rVV10": [3.172], "rev-vdW-DF2": [3.17]}, "bonds_in_HSE06_Å": {"Mo–S": [2.39]}, "band_gap_eV": {"HSE06": 2.22, "screened hybrid": 2.75, "r²SCAN+rVV10": 1.77, "rev-vdW-DF2": 1.73, "r²SCAN+rVV10 with spin–orbit coupling": 1.73, "G₀W₀ from r²SCAN, on HSE06's structure": 2.49}, "valence_band_from_the_vacuum_eV": {"HSE06": -6.38, "screened hybrid": -6.66, "r²SCAN+rVV10": -6.16, "rev-vdW-DF2": -6.16, "r²SCAN+rVV10 with spin–orbit coupling": -6.12}, "static_screening_length_in_r²SCAN+rVV10_Å": 42.2, "formation_energy_eV_per_formula_unit": {"HSE06": -2.92, "r²SCAN+rVV10": -2.78, "rev-vdW-DF2": -2.68}}, "formation_energy_when_neutral_eV": {"from α-B and bcc Mo": {"HSE06": 5.67, "r²SCAN+rVV10": 5.3, "rev-vdW-DF2": 5.1, "r²SCAN+rVV10 in the large cell": 5.31}, "on the two limits": "They are lower bounds, since a guest's own compounds with the host's elements may form first, which can raise them by several eV.", "Mo-rich, with B from α-B": {"HSE06": 5.67, "r²SCAN+rVV10": 5.3, "rev-vdW-DF2": 5.1}, "S-rich, with B from α-B": {"HSE06": 2.75, "r²SCAN+rVV10": 2.52, "rev-vdW-DF2": 2.42}}, "charge_with_the_Fermi_level_at_mid_gap": {"HSE06": "0 or -1", "screened hybrid": "0", "r²SCAN+rVV10": "0", "rev-vdW-DF2": "0 or -1"}, "charges_stable_within_the_gap": {"HSE06": [1, 0, -1], "screened hybrid": [1, 0, -1, -2]}, "charge_transition_levels": [{"transition": "(+1/0)", "from_the_vacuum_eV": {"HSE06": -6.14, "screened hybrid": -6.14, "r²SCAN+rVV10": -6.15, "rev-vdW-DF2": -6.17, "r²SCAN+rVV10 with spin–orbit coupling": -6.15, "r²SCAN+rVV10 in the large cell": -6.17}, "above_the_valence_band_eV": {"HSE06": 0.24, "screened hybrid": 0.52, "r²SCAN+rVV10": 0.01, "rev-vdW-DF2": -0.01, "r²SCAN+rVV10 with spin–orbit coupling": -0.02, "r²SCAN+rVV10 in the large cell": -0.01}, "below_the_conduction_band_eV": {"HSE06": 1.98, "screened hybrid": 2.23, "r²SCAN+rVV10": 1.76, "rev-vdW-DF2": 1.73, "r²SCAN+rVV10 with spin–orbit coupling": 1.75, "r²SCAN+rVV10 in the large cell": 1.78}}, {"transition": "(0/-1)", "from_the_vacuum_eV": {"HSE06": -5.2, "screened hybrid": -5.18, "r²SCAN+rVV10": -5.16, "rev-vdW-DF2": -5.23, "r²SCAN+rVV10 with spin–orbit coupling": -5.16, "r²SCAN+rVV10 in the large cell": -5.18}, "above_the_valence_band_eV": {"HSE06": 1.17, "screened hybrid": 1.48, "r²SCAN+rVV10": 1.0, "rev-vdW-DF2": 0.93, "r²SCAN+rVV10 with spin–orbit coupling": 0.96, "r²SCAN+rVV10 in the large cell": 0.98}, "below_the_conduction_band_eV": {"HSE06": 1.05, "screened hybrid": 1.27, "r²SCAN+rVV10": 0.77, "rev-vdW-DF2": 0.8, "r²SCAN+rVV10 with spin–orbit coupling": 0.77, "r²SCAN+rVV10 in the large cell": 0.79}}, {"transition": "(-1/-2)", "from_the_vacuum_eV": {"HSE06": -4.08, "screened hybrid": -4.06, "r²SCAN+rVV10": -4.08, "rev-vdW-DF2": -4.06, "r²SCAN+rVV10 with spin–orbit coupling": -4.07, "r²SCAN+rVV10 in the large cell": -4.09}, "above_the_valence_band_eV": {"HSE06": 2.3, "screened hybrid": 2.6, "r²SCAN+rVV10": 2.08, "rev-vdW-DF2": 2.1, "r²SCAN+rVV10 with spin–orbit coupling": 2.05, "r²SCAN+rVV10 in the large cell": 2.07}, "below_the_conduction_band_eV": {"HSE06": -0.08, "screened hybrid": 0.15, "r²SCAN+rVV10": -0.32, "rev-vdW-DF2": -0.37, "r²SCAN+rVV10 with spin–orbit coupling": -0.32, "r²SCAN+rVV10 in the large cell": -0.3}}], "agreement_of_the_methods": "HSE06, r²SCAN+rVV10 and rev-vdW-DF2 agree on the sign of the formation energy from the elements, and span 0.57 eV, or 10% of the largest. HSE06, screened hybrid, r²SCAN+rVV10 and rev-vdW-DF2 agree on its charge at mid-gap, though a level lies close to there. From the vacuum, the 4 functionals' (+1/0) levels span 0.03 eV, or 1% of HSE06's gap. From the vacuum, the 4 functionals' (0/-1) levels span 0.07 eV, or 3% of HSE06's gap. From the vacuum, the 4 functionals' (-1/-2) levels span 0.02 eV, or 1% of HSE06's gap.", "states": [{"charge": 1, "method": "HSE06", "net_spin_μB": 0, "structure": "One S lies 0.72 Å inwards and 0.71 Å sideways from a site of S, with 1 B at 1.93 Å and 2 Mo at 2.47 Å. One B lies 0.93 Å along the normal and 0.25 Å sideways from a site of Mo, with 4 S at 1.90 and 1.94 (×3) Å. From it, that site's other neighbours are 2 S at 3.30 Å. Those two sites are 2.39 Å apart.", "largest_moments_μB": ["Mo 0.48", "Mo -0.48", "Mo 0.32", "Mo -0.32", "S -0.08", "S 0.08", "Mo 0.07"], "Bader_charges_e": ["S -0.79", "B +1.56"], "one_electron_levels_in_the_gap_eV": {"HSE06": ["0.92: up, empty, 63% on Mo, 36% on S", "1.18: up, empty, 57% on Mo, 42% on S", "2.07: up, empty, 73% on Mo, 26% on S", "0.92: down, empty, 63% on Mo, 36% on S", "1.18: down, empty, 57% on Mo, 42% on S", "2.07: down, empty, 73% on Mo, 26% on S"], "r²SCAN+rVV10 with spin–orbit coupling": ["0.45 (×2): empty", "0.68 (×2): empty", "1.58 (×2): empty"]}, "charge_correction_eV": 0.74, "nearest_atoms": ["S 0.37 -0.21 0.79", "B -0.37 0.21 -0.94", "S 1.05 -0.61 -1.89", "S -0.55 2.08 -1.46", "S -2.07 -0.57 -1.46", "Mo 0.97 -2.40 -0.17", "Mo 2.57 0.36 -0.17", "S -0.54 2.29 1.61", "S -2.26 -0.68 1.61", "S 4.05 -0.56 1.44", "S 2.51 -3.23 1.44", "S 2.57 2.12 1.49", "S -0.55 -3.28 1.49", "Mo -2.11 3.11 0.13", "Mo -3.74 0.27 0.13", "Mo 1.03 3.14 0.02", "Mo -2.21 -2.46 0.03", "S 2.57 2.23 -1.60", "S -0.65 -3.34 -1.60"], "next_states_found": [{"higher_by_eV": {"HSE06": 0.04}, "net_spin_μB": 2, "structure": "One S lies 0.70 Å inwards and 0.69 Å sideways from a site of S, with 1 B at 1.94 Å and 2 Mo at 2.46 Å. One B lies 0.92 Å along the normal and 0.25 Å sideways from a site of Mo, with 4 S at 1.90 and 1.94 (×3) Å. From it, that site's other neighbours are 2 S at 3.30 Å. Those two sites are 2.39 Å apart."}, {"higher_by_eV": {"HSE06": 0.45}, "net_spin_μB": 4, "structure": "One B lies 0.89 Å along the normal and 0.32 Å sideways from a site of Mo, with 4 S at 1.89, 1.94 (×2) and 1.96 Å. From it, that site's other neighbours are 2 S at 3.30 Å."}]}, {"charge": 0, "method": "HSE06", "net_spin_μB": 1, "structure": "One S lies 0.77 Å inwards and 0.75 Å sideways from a site of S, with 1 B at 1.91 Å and 2 Mo at 2.46 Å. One B lies 0.95 Å along the normal and 0.22 Å sideways from a site of Mo, with 4 S at 1.90 (×2) and 1.93 (×2) Å. From it, that site's other neighbours are 2 S at 3.28 Å. Those two sites are 2.39 Å apart.", "largest_moments_μB": ["Mo 0.45", "Mo 0.45", "Mo -0.19", "Mo -0.18", "S 0.07", "Mo 0.07", "Mo 0.07"], "Bader_charges_e": ["S -0.79", "B +1.60"], "one_electron_levels_in_the_gap_eV": {"HSE06": ["0.21: up, filled, 63% on Mo, 36% on S", "1.27: up, empty, 58% on Mo, 41% on S", "0.03: down, filled, 56% on S, 43% on Mo", "0.34: down, filled, 66% on Mo, 32% on S", "1.13: down, empty, 65% on Mo, 34% on S", "1.32: down, empty, 52% on S, 47% on Mo"], "r²SCAN+rVV10 with spin–orbit coupling": ["0.02: filled", "0.22 (×2): filled", "0.69: empty", "0.81: empty", "0.88: empty"]}, "nearest_atoms": ["S 0.02 -0.01 0.74", "B -0.70 0.41 -0.97", "S 0.74 -0.43 -1.89", "S -0.85 2.27 -1.48", "S -2.39 -0.39 -1.48", "Mo 0.65 -2.22 -0.16", "Mo 2.25 0.55 -0.16", "S -0.83 2.45 1.59", "S -2.54 -0.50 1.59", "S 2.20 -3.05 1.45", "S 3.74 -0.38 1.45", "S 2.25 2.30 1.50", "S -0.87 -3.10 1.50", "Mo -2.43 3.27 0.11", "Mo -4.04 0.47 0.11", "Mo 0.72 3.31 0.02", "Mo -2.51 -2.28 0.02", "S 2.26 2.41 -1.60", "S -0.96 -3.16 -1.60"], "next_states_found": [{"higher_by_eV": {"HSE06": 0.17}, "net_spin_μB": 3, "structure": "One B lies 0.88 Å along the normal and 0.30 Å sideways from a site of Mo, with 4 S at 1.90, 1.94 (×2) and 1.96 Å. From it, that site's other neighbours are 2 S at 3.30 Å."}]}, {"charge": -1, "method": "HSE06", "net_spin_μB": 0, "structure": "One S lies 0.77 Å inwards and 0.80 Å sideways from a site of S, with 1 B at 1.91 Å and 2 Mo at 2.47 Å. One B lies 0.95 Å along the normal and 0.18 Å sideways from a site of Mo, with 4 S at 1.90 (×2) and 1.92 (×2) Å. From it, that site's other neighbours are 2 S at 3.24 Å. Those two sites are 2.39 Å apart.", "Bader_charges_e": ["S -0.78", "B +1.63"], "one_electron_levels_in_the_gap_eV": {"HSE06": ["0.05: filled, 56% on S, 43% on Mo", "0.28: filled, 66% on Mo, 31% on S", "0.54: filled, 65% on Mo, 34% on S", "1.48: empty, 50% on S, 49% on Mo"], "r²SCAN+rVV10 with spin–orbit coupling": ["0.03 (×2): filled", "0.27 (×2): filled", "0.54 (×2): filled", "1.03 (×2): empty"]}, "charge_correction_eV": 0.77, "nearest_atoms": ["S 0.01 -0.01 0.73", "B -0.72 0.41 -0.98", "S 0.73 -0.42 -1.89", "S -0.82 2.26 -1.49", "S -2.37 -0.42 -1.49", "Mo 0.61 -2.23 -0.16", "Mo 2.23 0.58 -0.16", "S -2.49 -0.51 1.56", "S -0.80 2.42 1.56", "S 2.19 -3.05 1.43", "S 3.74 -0.37 1.43", "S 2.28 2.30 1.50", "S -0.85 -3.13 1.50", "Mo -2.37 3.26 0.11", "Mo -4.01 0.42 0.11", "Mo -2.46 -2.33 -0.02", "Mo 0.78 3.29 -0.02", "S 2.31 2.40 -1.63", "S -0.93 -3.20 -1.63"], "next_states_found": [{"higher_by_eV": {"HSE06": 0.13}, "net_spin_μB": 2, "structure": "One S lies 0.71 Å inwards and 0.65 Å sideways from a site of S, with 1 B at 1.93 Å and 2 Mo at 2.44 Å. One B lies 0.90 Å along the normal and 0.28 Å sideways from a site of Mo, with 4 S at 1.90 and 1.93 (×3) Å. From it, that site's other neighbours are 2 S at 3.26 Å. Those two sites are 2.39 Å apart."}]}, {"charge": -2, "method": "HSE06", "net_spin_μB": 1, "structure": "One S lies 0.69 Å inwards and 0.67 Å sideways from a site of S, with 1 B at 1.93 Å and 2 Mo at 2.45 Å. One B lies 0.87 Å along the normal and 0.25 Å sideways from a site of Mo, with 4 S at 1.90 and 1.93 (×3) Å. From it, that site's other neighbours are 2 S at 3.24 Å. Those two sites are 2.39 Å apart.", "largest_moments_μB": ["Mo 0.25", "Mo 0.25", "Mo 0.16", "Mo 0.16", "S 0.13", "S 0.13", "Mo -0.10"], "Bader_charges_e": ["S -0.78", "B +1.62"], "one_electron_levels_in_the_gap_eV": {"HSE06": ["0.11: up, filled, 67% on S, 32% on Mo", "0.45: up, filled, 67% on Mo, 30% on S", "0.68: up, filled, 62% on Mo, 37% on S", "0.97: up, filled, 52% on S, 47% on Mo", "0.08: down, filled, 55% on Mo, 44% on S", "0.34: down, filled, 66% on S, 33% on Mo", "0.51: down, filled, 65% on Mo, 33% on S", "0.86: down, filled, 56% on Mo, 43% on S", "1.79: down, empty, 52% on Mo, 47% on S"], "r²SCAN+rVV10 with spin–orbit coupling": ["0.04: filled", "0.15: filled", "0.31: filled", "0.44: filled", "0.50: filled", "0.70: filled", "0.81: filled", "0.93: filled", "1.31: empty"]}, "charge_correction_eV": 3.08, "nearest_atoms": ["S 0.39 -0.22 0.83", "B -0.39 0.22 -0.88", "S 1.01 -0.58 -1.87", "S -0.56 2.07 -1.42", "S -2.07 -0.55 -1.42", "Mo 0.92 -2.40 -0.16", "Mo 2.54 0.40 -0.16", "S -0.54 2.29 1.62", "S -2.26 -0.67 1.62", "S 2.49 -3.22 1.44", "S 4.03 -0.54 1.44", "S 2.56 2.12 1.50", "S -0.56 -3.28 1.50", "Mo -3.76 0.29 0.12", "Mo -2.13 3.11 0.12", "Mo 1.04 3.14 0.02", "Mo -2.20 -2.47 0.02", "S 2.56 2.25 -1.61", "S -0.67 -3.34 -1.61"]}], "lowest_neutral_shapes_of_the_search": [{"method": "r²SCAN+rVV10, roughly, in the small cell", "above_the_lowest_eV": 0.0, "net_spin_μB": 1, "structure": "One S lies 0.77 Å inwards and 0.77 Å sideways from a site of S, with 1 B at 1.91 Å and 2 Mo at 2.48 Å. One B lies 0.96 Å along the normal and 0.23 Å sideways from a site of Mo, with 4 S at 1.91 (×2) and 1.94 (×2) Å. From it, that site's other neighbours are 2 S at 3.30 Å. Those two sites are 2.40 Å apart."}, {"method": "r²SCAN+rVV10, roughly, in the small cell", "above_the_lowest_eV": 0.35, "net_spin_μB": 3, "structure": "One B lies 1.42 Å along the normal from a site of Mo, with 3 S at 1.83 Å. From it, that site's other neighbours are 3 S at 3.43 Å."}, {"method": "r²SCAN+rVV10, roughly, in the small cell", "above_the_lowest_eV": 0.43, "net_spin_μB": 1, "structure": "One B lies 0.59 Å along the normal and 0.88 Å sideways from a site of Mo, with 3 S at 1.85 Å and 2 Mo at 2.41 and 2.78 Å. From it, that site's other neighbours are 3 S at 2.94, 3.01 and 3.64 Å."}], "run_times": ["r²SCAN+rVV10 single point in our DFT code (48 atoms): 16 s on 4 vCPUs (AMD EPYC).", "r²SCAN+rVV10 rough relaxations of the search, up to eight in turn, in our DFT code, 19 runs (48 atoms): 68 to 1,233 s each on 4 vCPUs (AMD EPYC 9755).", "relaxations with a learned potential, and not DFT (48 atoms): 5 s on one shared H100.", "r²SCAN+rVV10 single point in our DFT code, 6 runs (108 atoms): 25 to 134 s each on 16 vCPUs (AMD EPYC, AMD EPYC 9755).", "r²SCAN+rVV10 relaxation in our DFT code, 14 runs (108 atoms): 74 to 187 s each on 16 vCPUs (AMD EPYC 9755, Intel Xeon 6975P-C, Intel Xeon Platinum 8488C).", "HSE06 single point in our DFT code (108 atoms): 13 s on one H200.", "HSE06 relaxation in our DFT code, 11 runs (108 atoms): 11 to 35 s each on one H100.", "HSE06 search for a lower electronic state in our DFT code, 4 runs (108 atoms): 33 to 59 s each on one H100.", "r²SCAN+rVV10 search for a lower electronic state in our DFT code, 5 runs (108 atoms): 337 to 911 s each on 16 vCPUs (AMD EPYC 9755, Intel Xeon 6975P-C).", "screened hybrid single point in our DFT code (108 atoms): 22 s on one H200.", "screened hybrid single point with a search for a lower electronic state in our DFT code, 4 runs (108 atoms): 31 to 80 s each on one H100.", "rev-vdW-DF2 single point in our DFT code (108 atoms): 21 s on 16 vCPUs (AMD EPYC).", "rev-vdW-DF2 relaxation with a search for a lower electronic state in our DFT code, 4 runs (108 atoms): 64 to 315 s each on 16 vCPUs (AMD EPYC 9755, Intel Xeon 6975P-C).", "r²SCAN+rVV10 spin–orbit single point in our DFT code (108 atoms): 10 s on one H200.", "r²SCAN+rVV10 spin–orbit single point with a search for a lower electronic state in our DFT code, 4 runs (108 atoms): 16 to 32 s each on one H100.", "r²SCAN+rVV10 single point in our DFT code (243 atoms): 14 s on one H200.", "r²SCAN+rVV10 relaxation in our DFT code, 4 runs (243 atoms): 16 to 24 s each on one H100."]}